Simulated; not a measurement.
{"formula": "C2H5LiS", "space_group": "P2_1/c", "property": "effective masses", "method": {"name": "r²SCAN+rVV10 without spin–orbit coupling or phonons, as the bare bands' conductivity masses, averaged over each edge's carriers at 300 K", "program": "The DFT code and BoltzTraP2 26.3.1", "known_error": "We have no test on bands as narrow as its holes', whose masses depend strongly on the functional, and whose real carriers often hop as small polarons, while in our tests the electrons' masses of 12 semiconductors were 8% off HSE06's."}, "notes": ["The layers lie in the bc plane.", "A carrier's mass is the harmonic mean over directions.", "The distance to the next band is the least at one k-point, among the states within 0.1 eV of the edge.", "Values are capped at 50 mₑ. A heavier mass is only rough, and the interpolation's noise can make it far too light.", "Coordinates of k are in the reciprocal axes of the conventional cell.", "The remaining notes are on the crystal's structure and ground state.", "The gap in r²SCAN+rVV10 is typically 20 to 30% too narrow, by our tests."], "structure": {"cell": {"a": 8.008, "b": 5.092, "c": 9.616, "beta": 102.57}, "sites": [["Li", "4e", 0.0062, 0.1473, 0.4034], ["C", "4e", 0.1869, 0.6907, 0.9696], ["C", "4e", 0.3421, 0.0861, 0.8149], ["H", "4e", 0.2579, 0.7295, 0.5715], ["H", "4e", 0.2722, 0.5502, 0.9331], ["H", "4e", 0.3096, 0.2388, 0.7335], ["H", "4e", 0.4181, 0.171, 0.9126], ["H", "4e", 0.4151, 0.5675, 0.276], ["S", "4e", 0.1423, 0.5497, 0.3452]], "relaxed_in": "r²SCAN+rVV10", "starting_structure": "a measured one from the Crystallography Open Database"}, "values": {"electron_mass_mₑ": 0.97, "electron_masses_by_direction_mₑ": {"at 4° from [10−1]": 0.77, "at 7° from [101]": 1.0, "along b": 1.2}, "electron_mass_within_layers_mₑ": 1.0, "electron_density_of_states_mass_mₑ": 0.96, "effective_density_of_conduction_states_at_300_K_per_cm3": 2.4e+19, "conduction_bottom_at": "zone-boundary point k = (0.5, 0, 0)", "distance_to_the_next_conduction_band_eV": 0.52, "hole_mass_mₑ": 4.1, "hole_masses_by_direction_mₑ": {"along a": 2.3, "along b": 3.6, "normal to the ab plane": "over 50"}, "hole_mass_within_layers_mₑ": 6.4, "hole_density_of_states_mass_mₑ": 10, "effective_density_of_valence_states_at_300_K_per_cm3": 8.4e+20, "valence_top_at": "zone-boundary point k = (0.5, 0.5, 0)", "distance_to_the_next_valence_band_eV": 0.0}, "ground_state": {"method": "r²SCAN+rVV10", "program": "dft", "energy_above_hull_meV_per_atom": 265, "magnetic_order": "none"}, "notes_on_the_results": {"notes": ["Holes, whose edge lies at the zone-boundary point k = (0.5, 0.5, 0): 2.29 mₑ along a, 3.59 along b and 66 normal to the ab plane, with a harmonic mean of 4.11. Within the layers the mass runs from 3.59 mₑ along b to 29.8 along c, with a harmonic mean of 6.41. Their density-of-states mass, with all bands and valleys, is 10.4 mₑ. Two bands meet at the edge.", "The remaining notes are on the crystal's structure and ground state.", "Its volume ends 6% smaller than in the measured structure from which it began. The calculation leaves out thermal and zero-point expansion."]}, "run_times": {"this_property": ["r²SCAN+rVV10 single point with band energies, 7 runs (36 atoms, 24 k-points): from 5 s (bands at 1 k-point) to 20 s (bands at 267 k-points) on 16 vCPUs (AMD EPYC), summing to 87 s.", "BoltzTraP2, band interpolation and Boltzmann transport (36 atoms, 6 bands, 572 irreducible k-points): 25 s on 4 vCPUs (AMD EPYC).", "Together these used 25 vCPU-minutes."]}}